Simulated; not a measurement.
{"formula": "Tl2Hg2PdCl8", "space_group": "C2/m", "property": "phonon spectrum", "method": {"name": "harmonic phonons by finite displacements in r²SCAN+rVV10", "program": "The DFT code for the forces and phonopy 4.13 for the interpolation, with our own scripts for the force constants and sums", "known_error": "In our tests of r²SCAN on insulators without moments, the highest optical frequency at Γ, without any longitudinal shift, was typically 1.3% from the measured one (91 crystals) and the entropy at 298 K 1.2% (62), with nine in ten within about 6 and 4%, but one soft polar mode was 30% too low."}, "notes": ["The force constants are from frozen waves at 6 distinct wavevectors, on a superlattice that is at least 13 Å across.", "The LO–TO splitting is from Born charges and ε∞ found by perturbation theory with r²SCAN.", "The optical frequencies at Γ are without the shift of the longitudinal modes.", "The sums over the modes are given whether or not the crystal survives to each temperature, and leave out anharmonicity and thermal expansion.", "An instability between the calculated wavevectors could be missed, as could a weak one to a uniform strain.", "The Debye temperature is that of a Debye spectrum with the same mean frequency, and can lie far from the usual one, which rests on the sound waves.", "The dispersion's lines are in the reciprocal axes of the conventional cell, and run from Γ up to the wave that doubles the primitive cell. A point with * is interpolated, which is least sure for the lowest branches, and can make a real mode imaginary. At ζ = 0 the longitudinal modes have their shift for that direction.", "Wavevectors q are in the reciprocal axes of the conventional cell.", "The vibrations are calculated without spin–orbit coupling, which can shift them with such heavy atoms.", "The remaining notes are on the crystal's structure and ground state.", "In our tests on compounds of Rh, Ir, Pd, Pt or Au with oxygen or a halogen, the gap in r²SCAN+rVV10 was typically 30 to 50% narrower than HSE06's, which may itself be too wide."], "structure": {"cell": {"a": 11.287, "b": 6.633, "c": 9.571, "beta": 108.74}, "sites": [["Tl", "4i", 0.3983, 0, 0.1663], ["Hg", "4i", 0.134, 0, 0.4029], ["Pd", "2a", 0, 0, 0], ["Cl", "4i", 0.0849, 0, 0.6959], ["Cl", "4i", 0.3517, 0, 0.5068], ["Cl", "8j", 0.138, 0.2431, 0.1305]], "relaxed_in": "r²SCAN+rVV10", "starting_structure": "a measured one from the Crystallography Open Database"}, "values": {"has_imaginary_modes": false, "highest_frequency_cm-1": 348, "optical_frequencies_at_gamma_cm-1": [28, 32, 34, 34, 38, 40, 45, 51, 55, 61, 61, 62, 65, 74, 84, 85, 87, 91, 104, 104, 113, 115, 119, 152, 153, 165, 184, 196, 272, 282, 290, 310, 326, 327, 340, 345], "highest_longitudinal_frequency_at_gamma_cm-1": 347, "frequencies_at_zone_boundary_cm-1": {"q = (0, 0, 1/2)": [14, 23, 24, 25, 32, 33, 34, 37, 42, 44, 45, 53, 55, 56, 68, 75, 82, 86, 88, 95, 97, 100, 101, 105, 123, 134, 151, 156, 165, 185, 200, 272, 284, 289, 309, 326, 334, 337, 346], "q = (1, 0, 1/2)": [24, 30, 33, 33, 34, 36, 38, 40, 43, 45, 50, 54, 56, 63, 64, 66, 79, 82, 82, 90, 91, 98, 100, 122, 125, 128, 148, 167, 171, 198, 201, 272, 287, 287, 309, 326, 333, 338, 347], "q = (1/2, 1/2, 1/2)": [25, 28, 32, 32, 32, 34, 40, 41, 47, 48, 55, 55, 57, 68, 70, 78, 78, 86, 94, 94, 102, 104, 110, 120, 123, 125, 147, 156, 176, 180, 185, 280, 281, 293, 301, 320, 332, 342, 342], "q = (1, 0, 0)": [26, 27, 27, 33, 35, 36, 38, 42, 44, 45, 49, 53, 55, 64, 66, 67, 73, 76, 87, 91, 95, 101, 103, 109, 115, 132, 156, 165, 171, 200, 201, 272, 286, 289, 309, 326, 331, 341, 347], "q = (1/2, 1/2, 0)": [26, 28, 29, 31, 34, 35, 38, 44, 44, 49, 53, 56, 59, 65, 65, 75, 84, 88, 89, 98, 100, 105, 111, 116, 123, 124, 151, 153, 176, 179, 186, 278, 286, 292, 301, 320, 331, 340, 345]}, "dispersion_cm-1": {"(ζ, 0, 0)": {"ζ = 0": [0, 0, 0, 28, 32, 34, 34, 40, 41, 45, 51, 55, 61, 62, 64, 74, 77, 84, 85, 87, 91, 103, 103, 113, 116, 119, 153, 154, 165, 184, 198, 272, 282, 290, 310, 326, 337, 345, 347], "ζ = 1/2*": [17, 18, 26, 32, 33, 38, 39, 39, 42, 47, 47, 54, 56, 60, 67, 73, 74, 77, 88, 91, 92, 99, 106, 110, 116, 128, 153, 162, 168, 191, 201, 272, 282, 292, 310, 326, 333, 341, 348], "ζ = 1": [26, 27, 27, 33, 35, 36, 38, 42, 44, 45, 49, 53, 55, 64, 66, 67, 73, 76, 87, 91, 95, 101, 103, 109, 115, 132, 156, 165, 171, 200, 201, 272, 286, 289, 309, 326, 331, 341, 347]}, "(0, ζ, 0)": {"ζ = 0": [0, 0, 0, 28, 32, 34, 34, 38, 40, 45, 55, 61, 61, 62, 65, 74, 76, 84, 85, 91, 102, 103, 103, 113, 115, 120, 152, 153, 169, 184, 196, 272, 282, 290, 310, 327, 332, 340, 345], "ζ = 1/2*": [24, 25, 29, 34, 35, 36, 38, 40, 45, 46, 52, 55, 60, 65, 71, 73, 86, 89, 93, 97, 99, 109, 109, 114, 121, 124, 151, 154, 175, 183, 183, 279, 285, 290, 301, 320, 334, 337, 345], "ζ = 1": [26, 27, 27, 33, 35, 36, 38, 42, 44, 45, 49, 53, 55, 64, 66, 67, 73, 76, 87, 91, 95, 101, 103, 109, 115, 132, 156, 165, 171, 200, 201, 272, 286, 289, 309, 326, 331, 341, 347]}, "(0, 0, ζ)": {"ζ = 0": [0, 0, 0, 28, 32, 34, 34, 38, 40, 45, 51, 55, 61, 61, 62, 74, 84, 85, 87, 90, 91, 103, 104, 113, 119, 134, 153, 155, 165, 184, 200, 272, 282, 290, 310, 326, 332, 340, 345], "ζ = 1/4*": [9, 12, 21, 27, 32, 32, 33, 39, 41, 44, 51, 52, 57, 58, 66, 75, 83, 87, 87, 90, 93, 103, 104, 107, 121, 134, 152, 156, 165, 184, 200, 272, 283, 289, 309, 326, 333, 339, 345], "ζ = 1/2": [14, 23, 24, 25, 32, 33, 34, 37, 42, 44, 45, 53, 55, 56, 68, 75, 82, 86, 88, 95, 97, 100, 101, 105, 123, 134, 151, 156, 165, 185, 200, 272, 284, 289, 309, 326, 334, 337, 346]}}, "density_of_states": {"bin_width_cm-1": 20, "percent_of_modes": [1, 17, 14, 10, 10, 9, 5, 4, 4, 5, 0, 0, 0, 3, 5, 3, 6, 4]}, "mean_frequency_cm-1": 130, "mean_frequency_by_element_cm-1": {"Tl": 41, "Hg": 67, "Pd": 155, "Cl": 165}, "debye_temperature_of_the_mean_frequency_K": 250, "widest_gap_cm-1": 70, "branch_groups": [{"branches": 26, "range_cm-1": [0, 138], "kinetic_energy_percent": {"Cl": 49, "Tl": 23, "Hg": 21}}, {"branches": 5, "range_cm-1": [146, 202], "kinetic_energy_percent": {"Cl": 91}}, {"branches": 3, "range_cm-1": [272, 293], "kinetic_energy_percent": {"Cl": 100}}, {"branches": 1, "range_cm-1": [301, 310], "kinetic_energy_percent": {"Cl": 99}}, {"branches": 4, "range_cm-1": [320, 348], "kinetic_energy_percent": {"Cl": 68, "Pd": 20, "Hg": 12}}], "zero_point_energy_meV_per_atom": 24.2, "vibrational_free_energy_meV_per_atom": {"50 K": 22, "100 K": 13, "200 K": -17, "298 K": -58, "600 K": -229, "1000 K": -515}, "vibrational_entropy_J_per_K_mol_atoms": {"50 K": 10.8, "100 K": 21.6, "200 K": 35.9, "298 K": 45.2, "600 K": 62.1, "1000 K": 74.8}, "isochoric_heat_capacity_J_per_K_mol_atoms": {"50 K": 12.8, "100 K": 18.4, "200 K": 22.5, "298 K": 23.7, "600 K": 24.6, "1000 K": 24.8}, "isochoric_specific_heat_at_298_K_J_per_g_K": 0.257, "mean_on_site_force_constant_N_per_m": {"Tl": 23, "Hg": 133, "Pd": 231, "Cl": 77}, "rms_displacement_along_one_axis_at_298_K_Å": {"Tl": 0.174, "Hg": 0.174, "Pd": 0.125, "Cl": 0.167}, "rms_displacement_along_one_axis_at_0_K_Å": {"Tl": 0.048, "Hg": 0.047, "Pd": 0.042, "Cl": 0.066}, "rms_displacement_by_axis_at_298_K_Å": {"Tl": {"a": 0.165, "b": 0.182, "c": 0.172}, "Hg": {"a": 0.135, "b": 0.215, "c": 0.166}, "Pd": {"a": 0.128, "b": 0.119, "c": 0.13}, "Cl": {"a": 0.149, "b": 0.187, "c": 0.169}}}, "ground_state": {"method": "r²SCAN+rVV10", "program": "dft", "energy_above_hull_meV_per_atom": 0, "magnetic_order": "none"}, "notes_on_the_results": {"notes": ["The zone's boundary is listed only where a wave doubles the cell. The softest mode there has 45% of its kinetic energy on Tl, 27% on Hg and 19% on Cl, and moves the atoms mostly along b. Tl moves furthest."]}, "run_times": {"this_property": ["r²SCAN+rVV10 single point, 108 runs: from 11 s (13 atoms, 120 k-points) to 39 s (26 atoms, 60 k-points) on 16 vCPUs (AMD EPYC), summing to 52 min.", "r²SCAN DFPT permittivity and Born charges with their ground state (13 atoms, 48 k-points, further k-points of its own for the field's response): 27 s on 16 vCPUs (AMD EPYC).", "phonopy, phonon spectrum and thermal properties from given force constants (13 atoms): 3 s on 4 vCPUs (AMD EPYC).", "phonopy, phonon density of states from given force constants (13 atoms): 2 s on 4 vCPUs (AMD EPYC).", "phonopy, phonon dispersion from given force constants (13 atoms): 2 s on 4 vCPUs (AMD EPYC).", "Together these used 14 vCPU-hours."]}}